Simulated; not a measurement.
{"formula": "C6H8N2O2S", "space_group": "P-1", "property": "Bader charges", "method": {"name": "r²SCAN+rVV10, with Bader's analysis of the density", "program": "our DFT code", "known_error": "In our tests on over 100 crystals, our DFT code's and VASP's mean charges of an element differed by 0.01 e in the median, and by about 0.3 e at most, in perchlorates, where our DFT code's match a calculation with all the electrons."}, "notes": ["Sites are numbered by element in the order of the structure's list, and are given only where an element's atoms differ by 0.05 e or more.", "A Bader charge is not an oxidation state: in a salt it's usually smaller, and in an alloy it also counts how the atoms share the space.", "Our own script averages the atoms' charges, and gives any maximum of the density on a bond between two like atoms of a non-metal or metalloid to those atoms.", "The remaining notes are on the crystal's structure and ground state.", "In a crystal of molecules, the gap in r²SCAN+rVV10 was typically 35 to 45% narrower than by G₀W₀ in our tests."], "values": {"mean_charges_e": {"C": 0.64, "H": 0.13, "O": -1.22, "N": -1.3, "S": 0.14}, "charges_of_unlike_sites_e": {"C1": 0.6, "C2": 0.31, "C3": -0.03, "C4": 1.45, "C5": 1.53, "C6": -0.04, "H1": 0.06, "H2": 0.14, "H3": 0.03, "H4": 0.55, "H5": 0.06, "H6": 0.08, "H7": 0.07, "H8": 0.08, "N1": -1.25, "N2": -1.34}, "mean_basin_volumes_Å3": {"C": 7.5, "H": 5.5, "O": 17.9, "N": 12.6, "S": 30.0}}, "structure": {"cell": {"a": 6.632, "b": 7.018, "c": 7.996, "alpha": 90.39, "beta": 91.64, "gamma": 104.3}, "sites": [["C", "2i", 0.0288, 0.2695, 0.4343], ["C", "2i", 0.1509, 0.3645, 0.1657], ["C", "2i", 0.2117, 0.2348, 0.0327], ["C", "2i", 0.2202, 0.8126, 0.8154], ["C", "2i", 0.3211, 0.4251, 0.2976], ["C", "2i", 0.3848, 0.9589, 0.7291], ["H", "2i", 0.0975, 0.2063, 0.9293], ["H", "2i", 0.1201, 0.497, 0.1102], ["H", "2i", 0.2253, 0.0958, 0.0863], ["H", "2i", 0.3187, 0.3945, 0.5597], ["H", "2i", 0.3188, 0.0627, 0.6589], ["H", "2i", 0.3619, 0.3117, 0.9848], ["H", "2i", 0.4622, 0.886, 0.6389], ["H", "2i", 0.4971, 0.0352, 0.8244], ["O", "2i", 0.2411, 0.7625, 0.959], ["O", "2i", 0.5014, 0.5135, 0.276], ["N", "2i", 0.0264, 0.7359, 0.7335], ["N", "2i", 0.2384, 0.3584, 0.4468], ["S", "2i", 0.1125, 0.8019, 0.4007]], "relaxed_in": "r²SCAN+rVV10", "starting_structure": "a measured one from the Crystallography Open Database"}, "ground_state": {"method": "r²SCAN+rVV10", "program": "our DFT code", "energy_above_hull_meV_per_atom": 165, "magnetic_order": "none"}, "notes_on_the_results": {"notes": ["The remaining notes are on the crystal's structure and ground state.", "Its volume ends 7% smaller than in the measured structure from which it began. The calculation leaves out thermal and zero-point expansion."]}, "run_times": {"this_property": ["Our DFT code, r²SCAN+rVV10 single point with Bader charges (38 atoms, 120 k-points): 35 s on 16 vCPUs (Intel Xeon)."]}}